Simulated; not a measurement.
{"formula": "NiPtRhO6", "space_group": "P-31c", "property": "relaxed structure and formation energy", "method": {"name": "r²SCAN+U (U = 2.4 eV on Ni)", "program": "our DFT code", "known_error": "On oxides and halides with a U in our tests, it missed measured formation enthalpies by 0.03 eV per atom and volumes by 1% on average. Its competing phases and elements may have used any of our builds. Put on one zero, their energies agreed within 0.13 meV per atom in nine of ten, but about one magnetic run in fifty ended in another state."}, "notes": ["A learned potential took the relaxation's first steps, and DFT finished it. No distortion of lower symmetry was looked for, except any that an order of spins or orbitals brings, so the crystal may be unstable against one.", "The values with spin–orbit coupling rest on a further run, with no atom moved and the spins started along c. All the others leave it out. In our tests on six compounds, our DFT code and VASP differed by 0.01 eV per atom on average in the coupling's effect on the formation energy.", "The hull is built from a list of measured and predicted phases of these elements, in the same method. Most of those were relaxed by a learned potential and then loosely by DFT, which in a few left the potential's cell as it was.", "The energies of the metals with a U, and of O₂, F₂ and Cl₂, each have a shift that is fitted to measured formation enthalpies.", "The states at the Fermi level are averaged over about 0.1 eV.", "The formation energy is relative to Ni's fitted energy, fcc Pt, fcc Rh and O₂'s fitted energy.", "Our list of phases has no other structure of this formula, so none was compared.", "The magnetic orders were compared without spin–orbit coupling, which is strong on Rh, and can change which is lowest.", "r²SCAN+U can choose the wrong magnetic order, or give one to a crystal that really has none."], "caution": "Some of these results are doubtful; see the notes after them.", "values": {"formation_energy_eV_per_atom": -0.77, "energy_above_hull_meV_per_atom": 100, "band_gap_eV": 0.0, "states_at_fermi_level_per_eV_per_atom": 0.35, "unenhanced_sommerfeld_coefficient_mJ_per_K2_per_mol_of_atoms": 0.81, "density_g_per_cm3": 7.94, "volume_Å3_per_atom": 10.52, "magnetic_order": "ferrimagnetic", "kind_of_order_is_decided_in_this_method": false, "net_moment_μB_per_formula_unit": 1.0, "formation_energy_with_spin_orbit_eV_per_atom": -0.783, "band_gap_with_spin_orbit_eV": 0.0, "states_at_fermi_level_with_spin_orbit_per_eV_per_atom": 0.37, "dimensions_of_bonding": 3, "is_polar": false, "nearest_neighbours_Å": {"Rh–O": 1.95, "Pt–O": 1.97, "Ni–O": 2.06}, "neighbours": {"Ni": "6 O at 2.06 Å [NiO₆ octahedron, angles 84 to 96°]", "Pt": "6 O at 1.97 Å [PtO₆ octahedron, angles 83 to 94°]", "Rh": "6 O at 1.95 Å [RhO₆ octahedron, angles 84 to 93°]", "O": "1 Rh at 1.95 Å, 1 Pt at 1.97 Å and 1 Ni at 2.06 Å"}, "shortest_distances_of_other_pairs_Å": {"Pt–Rh": 2.92, "Ni–Pt": 3.62, "Ni–Rh": 3.62}, "lowest_mixture_of_other_formulas": [{"formula": "PtO2", "space_group": "Pnnm", "share_of_atoms": 0.333, "formation_energy_eV_per_atom": -0.724, "structure_is_from": "the Materials Project"}, {"formula": "RhO2", "space_group": "P4_2/mnm", "share_of_atoms": 0.333, "formation_energy_eV_per_atom": -1.055, "structure_is_from": "the Materials Project"}, {"formula": "Ni7O8", "space_group": "Fm-3m", "share_of_atoms": 0.238, "formation_energy_eV_per_atom": -1.166, "structure_is_from": "our own calculations"}, {"formula": "O2", "share_of_atoms": 0.095}], "energy_above_that_mixture_meV_per_atom": 100}, "structure": {"cell": {"a": 5.066, "c": 8.521}, "sites": [["Ni", "2b", 0, 0, 0], ["Pt", "2c", "1/3", "2/3", 0.25], ["Rh", "2d", "2/3", "1/3", 0.25], ["O", "12i", 0.0035, 0.3503, 0.6255]], "relaxed_in": "r²SCAN+U (U = 2.4 eV on Ni)", "before_relaxation": {"source": "a calculated one from the Alexandria database", "space_group": "P-31c", "cell": {"a": 5.158, "c": 8.616}, "sites": [["Ni", "2b", 0, 0, 0], ["Pt", "2c", "1/3", "2/3", 0.25], ["Rh", "2d", "2/3", "1/3", 0.25], ["O", "12i", 0.0023, 0.3484, 0.6263]]}}, "notes_on_the_results": {"notes": ["Through its 6 O, Ni shares corners with 6 Pt and 6 Rh. Through its 6 O, Pt shares edges with 3 Rh, and corners with 6 Ni. Through its 6 O, Rh shares edges with 3 Pt, and corners with 6 Ni.", "The magnetic order is undecided, since the lowest states are too close to rank with confidence.", "The Ni and Rh ions lie on a symmetry axis and, by a rough count from the net moment, may have their d level partly filled, and no run started from a Jahn–Teller distortion that alternates from ion to ion. So r²SCAN+U could have missed a gap that needs such a distortion, or an order of the orbitals or charges.", "Occupations of the d shells' natural orbitals, out of 1 for each spin, with U = 2.4 eV on Ni: Ni, majority 0.99 × 3, 0.97 × 2 and minority 1.00, 0.99 × 2, 0.15 × 2.", "The electrons with a U may settle in several states, and this is the lowest that a search found in this cell.", "The crystal comes out as a metal with its U, which suits insulators: a U favours moments, and an order of charges or orbitals that would open a gap can be missed."]}, "run_times": {"relaxation_and_ground_state": ["The learned potential PET-OMat, first guess at the structure, which DFT may not use (18 atoms): 14 s on 4 vCPUs (AMD EPYC).", "Our DFT code, r²SCAN+U single point, 5 runs (18 atoms): from 8 s (196 k-points, light settings) to 22 s (75 k-points, spin-polarised) on 4 vCPUs, summing to 86 s.", "Our DFT code, r²SCAN+U single point, 26 runs (spin-polarised): from 5 s (18 atoms, 196 k-points, light settings) to 46 s (72 atoms, 48 k-points, light settings) on 16 vCPUs, summing to 7.0 min.", "Our DFT code, r²SCAN+U search for the lowest filling of the orbitals, 2 runs (18 atoms, 18 k-points, spin-polarised, light settings): 24 to 81 s each on 4 vCPUs (Intel Xeon).", "Our DFT code, r²SCAN+U relaxation, 3 runs (spin-polarised): from 23 s (18 atoms, 320 k-points, 6 steps) to 2.1 min (36 atoms, 108 k-points, 7 steps) on 16 vCPUs (Intel Xeon), summing to 3.0 min.", "Our DFT code, r²SCAN+U single point with band energies, 2 runs (18 atoms, 600 k-points, spin-polarised): 16 s (bands at 12 k-points) and 46 s (bands at 151 k-points) on 16 vCPUs.", "Our DFT code, r²SCAN+U single point with density of states (18 atoms, 144 k-points, 1,152-point k-mesh for the density of states, spin-polarised): 20 s on 16 vCPUs (Intel Xeon).", "Our DFT code, r²SCAN+U+SOC single point with density of states (18 atoms, 144 k-points, 1,152-point k-mesh for the density of states): 82 s on 16 vCPUs (Intel Xeon).", "Together these used 3.6 vCPU-hours."]}}